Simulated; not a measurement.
{"formula": "NbCo2B", "space_group": "P2_1/c", "property": "Bader charges", "method": {"name": "r²SCAN, with Bader's analysis of the density", "program": "our DFT code", "known_error": "In our tests on over 100 crystals, our DFT code's and VASP's mean charges of an element differed by 0.01 e in the median, and by about 0.3 e at most, in perchlorates, where our DFT code's match a calculation with all the electrons."}, "notes": ["Sites are numbered by element in the order of the structure's list, and are given only where an element's atoms differ by 0.05 e or more.", "A Bader charge is not an oxidation state: in a salt it's usually smaller, and in an alloy it also counts how the atoms share the space.", "Our own script averages the atoms' charges, and gives any maximum of the density on a bond between two like atoms of a non-metal or metalloid to those atoms.", "Electrons between the atoms, as in an electride, count as an atom's unless the density has a maximum there.", "The remaining notes are on the crystal's structure and ground state.", "r²SCAN puts the magnetic metals Cr, Fe and Co too low in energy beside many of their compounds, so one that has been made can seem unstable, most of all where that element is among its competing phases.", "r²SCAN can give a metal moments that are too large, or that the real one lacks, and can choose the wrong order."], "structure": {"cell": {"a": 4.594, "b": 6.401, "c": 6.249, "beta": 110.29}, "sites": [["Nb", "4e", 0.1176, 0.2332, 0.0288], ["Co", "4e", 0.2845, 0.5565, 0.8466], ["Co", "4e", 0.3052, 0.5556, 0.3008], ["B", "4e", 0.4481, 0.7236, 0.6136]], "relaxed_in": "r²SCAN", "starting_structure": "a calculated one from the Materials Cloud three-dimensional crystals database, as copied in the data set Massive Atomic Diversity"}, "values": {"mean_charges_e": {"Nb": 1.35, "Co": -0.3, "B": -0.75}, "charges_of_unlike_sites_e": {"Co1": -0.28, "Co2": -0.32}, "mean_basin_volumes_Å3": {"Nb": 12.2, "Co": 11.1, "B": 8.6}}, "ground_state": {"method": "r²SCAN", "program": "our DFT code", "energy_above_hull_meV_per_atom": 47, "magnetic_order": "antiferromagnetic"}, "run_times": {"this_property": ["Our DFT code, r²SCAN single point with Bader charges (32 atoms, 288 k-points, spin-polarised): 4.9 min on 16 vCPUs (AMD EPYC)."]}}